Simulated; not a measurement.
{"formula": "K2PtCl6", "space_group": "Fm-3m", "property": "point defect", "of": {"defect": "interstitial Pt"}, "method": {"name": "r²SCAN+rVV10 supercell at one k-point, searched from several starting structures in PBEsol, corrected for its size, and set against HSE06's band edges", "program": "VASP 6.6.1, with our DFT code for the band edges and the permittivity, and pydefect 0.10.1 for the correction"}, "notes": ["Charges from +4 to −2 were calculated, in a supercell of 54 atoms whose images lie 11.8 Å apart. There, at one mean-value k-point, away from Γ, VASP relaxed 15 defect structures with PBEsol, and then, with r²SCAN+rVV10, the best at each charge that the defect held. A relaxation stops, often at its first step in the second functional, once it is predicted to gain under 4 meV more in the first or 8 meV in the second, and that gain is counted. One that runs out of steps may have up to 50 meV left. The size correction (after Kumagai and Oba) uses a static permittivity of 6.7.", "The remaining notes are on the crystal's structure and ground state.", "In our tests on compounds of Rh, Ir, Pd, Pt or Au with oxygen or a halogen, the gap in r²SCAN+rVV10 was typically 30 to 50% narrower than HSE06's, which may itself be too wide.", "With spin–orbit coupling a gap in r²SCAN+rVV10 is usually too narrow, so it needn't be nearer the real one than the gap without."], "caution": "Some of these results are doubtful; see the notes after them.", "values": {"host_band_gap_eV": 3.07, "stable_charges": [4, 2, 1, 0, -1], "further_charges_may_be_stable": true, "transition_levels": [{"charges": "+4/+2", "above_valence_band_eV": 0.46, "below_conduction_band_eV": 2.61}, {"charges": "+2/+1", "above_valence_band_eV": 1.53, "below_conduction_band_eV": 1.53}, {"charges": "+1/0", "above_valence_band_eV": 1.96, "below_conduction_band_eV": 1.11}, {"charges": "0/-1", "above_valence_band_eV": 2.37, "below_conduction_band_eV": 0.7}], "formation_energy_with_fermi_level_at_valence_band_top_eV": {"+4": -2.29, "+3": -1.75, "+2": -1.37, "+1": 0.16, "0": 2.12, "-1": 4.49}, "formation_energy_with_fermi_level_in_mid_gap_eV": 1.7, "growth_for_these_energies": {"chemical_potentials_from_elements_at_0_K_eV": {"Pt": 0.0}, "in_equilibrium_with": ["elemental Pt", "solid KCl from the Materials Project"]}, "unpaired_electrons": {"+4": 0, "+2": 0, "+1": 1, "0": 0, "-1": 1}, "capture_of_a_carrier": {"charge_before": 2, "captures": "electron", "zero_phonon_line_eV": 1.53, "relaxation_energy_eV": 0.48, "mean_phonon_energy_meV": 34, "huang_rhys_factor": 13.9, "classical_barrier_to_nonradiative_capture_eV": 0.58, "emission_peak_if_radiative_eV": 1.06, "emission_width_at_300_K_eV": 0.4}}, "structure": {"cell": {"a": 9.661}, "sites": [["K", "8c", 0.25, 0.25, 0.25], ["Pt", "4a", 0, 0, 0], ["Cl", "24e", 0.2407, 0, 0]], "relaxed_in": "r²SCAN+rVV10", "starting_structure": "a measured one from the Crystallography Open Database"}, "ground_state": {"method": "r²SCAN+rVV10", "program": "our DFT code", "energy_above_hull_meV_per_atom": 0, "magnetic_order": "none"}, "notes_on_the_results": {"notes": ["Aligned by the mean electrostatic potential, HSE06's valence-band top lies 0.73 eV below r²SCAN+rVV10's, and its conduction-band bottom 0.40 eV above r²SCAN+rVV10's, whose gap is 1.93 eV with the supercell's settings. These values leave out spin–orbit coupling, which narrows the ground state's gap by 0.13 eV. Unless it is said below, a deep level stays put while those edges move, so its depth changes by that edge's shift.", "The level (+4/+2) takes more than one electron at once, but there the charge +3 lies 0.07 eV higher, so near that a negative U isn't shown. It isn't clear whether one of its orbitals shifts with a band edge from r²SCAN to HSE06, which leaves its level (−1/−2) unsettled.", "At a charge of +4, it has 6 Cl at 2.38 Å, and 6 Cl atoms have moved 0.7 to 0.8 Å off their sites. At a charge of +2, it has 4 Cl at 2.31 Å, and 2 K atoms have moved 0.7 to 0.8 Å away from it. At a charge of +1, with one unpaired electron and 58% of the atoms' spin on two Pt, it has 4 Cl at 2.30 Å, and 2 K atoms have moved 0.7 Å away from it. At a charge of 0, it has 6 Cl at 2.45 Å. At a charge of −1, with one unpaired electron, it has 6 Cl at 2.44 Å.", "By these energies the crystal can't form from Cl₂ at 1000 K and 1 bar (−1.20 eV for Cl), so the growth that needs the least of that gas is taken, whether or not it is the best.", "At a charge of +2 the defect can capture an electron from the conduction-band bottom, which frees 1.53 eV. The atoms then move, by 1.9 amu^½ Å in mass-weighted distance, and give 0.48 eV to phonons, so the emission peaks at 1.06 eV. Of that relaxation, 0.28 eV is the correction for the cell's size, mostly for the ions' polarisation beyond it. The motion and its forces are only those within the cell. By the forces that set off that motion, the phonons' mean energy is 34 meV, and so the Huang–Rhys factor is 14. That makes the band 0.30 eV wide at half its height in the cold, and 0.40 eV at 300 K. The two states' parabolas cross 0.58 eV up, which is the classical barrier to capture without light. Any error in HSE06's gap passes into these energies. Stiff modes rule the phonons' mean energy, so the Huang–Rhys factor is a lower bound. This isn't the light of a transition within Pt's own d or f shells, which wasn't calculated. The electron is taken from its band's edge, though by this method it first traps itself in this crystal, by 0.26 eV, which would lower the zero-phonon line by as much. In our tests in GaN, this method's emission peaks were 0.15 to 0.9 eV too low.", "At a charge of +2 at least one starting structure didn't settle, or rearranged the whole cell, and is left out. Where Pt has a partly filled d or f shell, its levels are less sure, since r²SCAN misplaces such a shell. This method has missed carriers that trap themselves on low-spin Co in its oxides, so it may miss one on Pt here, and a level near a band edge may in truth be deeper.", "The energy at a charge of −2 turns on whether one of its orbitals shifts with a band edge from r²SCAN to HSE06, so neither that nor its levels are settled. Whether a charge more negative than −1 is stable isn't known, since that turns on an energy that this method can't give.", "These numbers aren't settled, and are only for information. With the Fermi level at the valence-band top, the formation energy came out at 7.14 eV at a charge of −2. Counted from the valence-band top, the runs put the level (−1/−2) at 2.65 eV.", "With the Fermi level less than 0.69 eV above the valence-band top its energy is below zero, so it would form until it had pushed the Fermi level back.", "The size correction reaches 2.4 eV, so the energy at a charge of +4 and +2 is less sure. The level (+4/+2) lies inside r²SCAN's own valence band, and would leave the gap if it moved with that edge to HSE06's. Each charge's spin was chosen at a k-point that splits degenerate levels, and in PBEsol unless another came close there, so a higher one may be the true one. Only its likeliest places were calculated, so a lower one may have been missed. Only the nearest neighbours are listed, so longer bonds may be left out. In such a compound of Pt, HSE06's gap may be too wide as well as too narrow, and the levels' depths err with it. The edges' error also passes into the formation energies of charged states, and of those with a shallow or localised carrier.", "The remaining notes are on the crystal's structure and ground state.", "An estimate puts this formula's other structure higher. It rests on a stored DFT result in our DFT code's r²SCAN, shifted by a fit to the scale of our DFT code's r²SCAN+rVV10. Only the shift depends on a structure that a learned potential relaxed."], "on_the_method": {"known_error": "This sort of defect wasn't checked systematically, but donors' levels deeper than 0.1 eV were 0.4 eV from measured ones on average, and anion vacancies' 0.6 eV; formation energies were 0.5 eV off for Schottky and Frenkel pairs, nearly all in halides, and a like calculation of neutral oxygen vacancies was 0.8 eV off."}}, "run_times": {"this_property": ["Our DFT code, r²SCAN single point, 2 runs (9 atoms): 4 s (4×4×4 k-mesh) and 6 s (6×6×6 k-mesh) on 4 vCPUs (AMD EPYC).", "Our DFT code, r²SCAN single point with band energies, 2 runs (9 atoms, 4×4×4 k-mesh): 5 s (bands at 20 k-points) and 6 s (bands at 3 k-points) on 4 vCPUs (AMD EPYC).", "Our DFT code, HSE06 single point (9 atoms, 4×4×4 k-mesh): 14 s on 16 vCPUs (Intel Xeon).", "Our DFT code, r²SCAN single point with band energies (9 atoms, 5×5×5 k-mesh, bands at 4 k-points): 5 s on 4 vCPUs (Intel Xeon).", "Our DFT code, r²SCAN DFPT Γ-point phonons, permittivity and Born charges with their ground state (9 atoms, 4×4×4 k-mesh, further k-points of its own for the field's response): 19 s on 16 vCPUs (Intel Xeon).", "pydefect, finite-size charge corrections, 21 runs: 2 to 4 s each on 4 vCPUs, summing to 55 s.", "Its runs, timed or not, include those on the perfect crystal, and any on an element, but not those behind its hull of competing phases."]}}